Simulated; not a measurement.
{"formula": "Ca3Si2N2", "space_group": "P2_1/m", "property": "electric field gradients and quadrupole couplings", "method": {"name": "r²SCAN", "program": "dft", "known_error": "In our tests on 74 crystals, 83 quadrupole couplings of various elements lay typically 10% from the measured ones, and within 25% four times in five, though small ones can be far off."}, "notes": ["The gradients are for atoms at rest. Vzz is the tensor's principal value of largest size. A coupling is the size of eQVzz/h, for the isotope's tabulated quadrupole moment Q (Stone, IAEA, INDC(NDS)-0833, 2021). A site's number counts its element's sites in the structure's order."], "caution": "Some of these results are doubtful; see the notes after them.", "structure": {"cell": {"a": 8.435, "b": 3.665, "c": 9.059, "beta": 112.24}, "sites": [["Ca", "2e", 0.0243, 0.25, 0.1712], ["Ca", "2e", 0.6152, 0.25, 0.8544], ["Ca", "2e", 0.8177, 0.25, 0.4425], ["Si", "2e", 0.2507, 0.25, 0.8476], ["Si", "2e", 0.4157, 0.25, 0.4449], ["N", "2e", 0.0691, 0.25, 0.6742], ["N", "2e", 0.1868, 0.25, 0.0082]], "relaxed_in": "r²SCAN", "starting_structure": "a guess, made by putting other elements into a known structure and scaling its cell"}, "values": {"sites": {"Ca1": {"Vzz_1e21_V_per_m2": -3.47, "asymmetry": 0.3, "isotope": "43Ca", "quadrupole_coupling_size_MHz": 3.42, "highest_NQR_line_MHz": 0.727}, "Ca2": {"Vzz_1e21_V_per_m2": 3.05, "asymmetry": 0.05, "isotope": "43Ca", "quadrupole_coupling_size_MHz": 3.01, "highest_NQR_line_MHz": 0.645}, "Ca3": {"Vzz_1e21_V_per_m2": 0.78, "asymmetry": 0.39, "isotope": "43Ca", "quadrupole_coupling_size_MHz": 0.773, "highest_NQR_line_MHz": 0.163}, "Si1": {"Vzz_1e21_V_per_m2": 7.44, "asymmetry": 0.46}, "Si2": {"Vzz_1e21_V_per_m2": 2.49, "asymmetry": 0.64}, "N1": {"Vzz_1e21_V_per_m2": -1.64, "asymmetry": 0.61, "Vzz_axis": "along c", "isotope": "14N", "quadrupole_coupling_size_MHz": 0.813, "highest_NQR_line_MHz": 0.733}, "N2": {"Vzz_1e21_V_per_m2": 1.54, "asymmetry": 0.93, "Vzz_axis": "along b", "isotope": "14N", "quadrupole_coupling_size_MHz": 0.763, "highest_NQR_line_MHz": 0.751}}}, "ground_state": {"method": "r²SCAN", "program": "dft", "energy_above_hull_meV_per_atom": 87, "magnetic_order": "none"}, "notes_on_the_results": {"notes": ["By Löwdin's projections, N1's p orbital along the axis of Vzz holds 1.50 electrons, and the two across it 1.44 each on average; N2's p orbital along the axis of Vzz holds 1.44 electrons, and the two across it 1.47 each on average. These counts move charge from anions to cations, so they compare only between sites with like neighbours, and to about 0.03 electron. In our tests an imbalance of under 0.2 electron followed the gradient poorly.", "At Ca1, Ca2, Ca3, Si1 and Si2, a coarser mesh of k-points may change the gradient by up to a quarter, or by 0.04 × 10²¹ V/m² where it is small.", "Where the asymmetry is near 1, Vzz's sign and axis say little."]}, "run_times": {"this_property": ["r²SCAN single point with electric field gradients, 2 runs (14 atoms): 10 s (350 k-points) and 16 s (756 k-points) on 16 vCPUs (AMD EPYC).", "r²SCAN single point (14 atoms, 350 k-points): 13 s on 16 vCPUs (AMD EPYC).", "Together these used 10 vCPU-minutes."]}}